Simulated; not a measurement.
{"formula": "Ti5Fe4Co", "space_group": "P4/mmm", "property": "Bader charges", "method": {"name": "r²SCAN, with Bader's analysis of the density", "program": "our DFT code", "known_error": "In our tests on over 100 crystals, our DFT code's and VASP's mean charges of an element differed by 0.01 e in the median, and by about 0.3 e at most, in perchlorates, where our DFT code's match a calculation with all the electrons."}, "notes": ["A Bader charge is not an oxidation state: in a salt it's usually smaller, and in an alloy it also counts how the atoms share the space.", "Our own script averages the atoms' charges, and gives any maximum of the density on a bond between two like atoms of a non-metal or metalloid to those atoms.", "Electrons between the atoms, as in an electride, count as an atom's unless the density has a maximum there.", "The remaining notes are on the crystal's structure and ground state.", "r²SCAN puts the magnetic metals Cr, Fe and Co too low in energy beside many of their compounds, so one that has been made can seem unstable, most of all where that element is among its competing phases.", "r²SCAN can give a metal moments that are too large, or that the real one lacks, and can choose the wrong order."], "caution": "The crystal's structure or ground state is in some doubt; see the notes after the results.", "values": {"mean_charges_e": {"Ti": 1.29, "Fe": -1.3, "Co": -1.25}, "mean_basin_volumes_Å3": {"Ti": 9.6, "Fe": 16.2, "Co": 16.4}}, "structure": {"cell": {"a": 2.946, "c": 14.914}, "sites": [["Ti", "1a", 0, 0, 0], ["Ti", "2g", 0, 0, 0.1983], ["Ti", "2g", 0, 0, 0.3972], ["Fe", "2h", 0.5, 0.5, 0.099], ["Fe", "2h", 0.5, 0.5, 0.2986], ["Co", "1d", 0.5, 0.5, 0.5]], "relaxed_in": "r²SCAN", "starting_structure": "a calculated one from the Alexandria database"}, "ground_state": {"method": "r²SCAN", "program": "our DFT code", "energy_above_hull_meV_per_atom": 10, "magnetic_order": "ferromagnetic", "kind_of_order_is_decided_in_this_method": false}, "notes_on_the_results": {"notes": ["The remaining notes are on the crystal's structure and ground state.", "The magnetic order is undecided, since the lowest states are too close to rank with confidence."]}, "run_times": {"this_property": ["Our DFT code, r²SCAN single point with Bader charges (10 atoms, 676 k-points, spin-polarised): 2.7 min on 4 vCPUs (AMD EPYC)."]}}